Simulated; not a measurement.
{"formula": "Pt6InAs", "space_group": "P4/mmm", "property": "optical response and colour of a metal", "method": {"name": "r²SCAN", "program": "dft", "known_error": "In our tests on 21 metals, its reflectance near 633 nm missed the measured one by 4 percentage points in the median, but by 19 to 28 in copper, TiN and AuAl₂, and in an earlier test by 38 in VN."}, "notes": ["The spectrum is that of independent particles, without local fields or spin–orbit coupling. The free electrons' damping isn't calculated, but taken as 0.1 eV. The transitions between bands are smeared by 0.1 eV, and their lifetimes, which would smooth peaks and dips, are left out.", "A reflectance is a flat surface's at normal incidence, and the colour is that of its mirror reflection in daylight. They and ε are means over polarisations. The film is free-standing and has that mean ε, and the sunlight is AM1.5G. The sphere is far smaller than the wavelength, and a value for a range is a mean over photon energy. The dip is the lowest clear local minimum from 390 to 750 nm, and its place is only rough.", "The lowest plasmon is taken as the first energy at which ε₁ rises through zero with an ε₂ under 2, or under 5 if that zero is sharp. The strongest peak of energy loss can lie far higher. Over 8 eV ε₁ often grazes zero, so the plasmon can be many eV wide, and another zero could have counted. Its energy hasn't been tested against measurement."], "values": {"unscreened_plasma_energy_of_free_electrons_eV": 3.03, "least_unscreened_plasma_energy_over_polarisations_eV": 2.91, "polarisation_of_plasmon_and_onset": "none, as they are those of the mean ε", "lowest_plasmon_eV": 20.49, "interband_onset_eV": null, "reflectance_percent": {"450 nm": 61, "550 nm": 59, "633 nm": 60, "650 nm": 61}, "permittivity_at_633_nm": {"ε1": 3.3, "ε2": 33}, "dip_in_reflectance": {"wavelength_nm": 580, "reflectance_percent": 58}, "interband_ε2": {"0.5 eV": 34, "0.75 eV": 29, "1 eV": 25, "1.25 eV": 31, "1.5 eV": 49, "2 eV": 32, "3 eV": 23, "5 eV": 8.1}, "colour_CIELAB": {"L*": 81, "a*": 1, "b*": -2, "C*": 2}, "sunlight_absorbed_by_an_opaque_piece_percent": 40, "daylight_through_a_10_nm_film_percent": 13, "width_of_hyperbolic_range_eV": 0.0, "absorption_of_a_small_sphere_in_water_um2_per_um3": {"400 to 700 nm": 8.8, "700 to 1350 nm": 2.4}, "mean_interband_ε2_from_800_to_2500_nm": 32}, "structure": {"cell": {"a": 4.007, "c": 7.919}, "sites": [["Pt", "1a", 0, 0, 0], ["Pt", "1b", 0, 0, 0.5], ["Pt", "4i", 0, 0.5, 0.255], ["In", "1c", 0.5, 0.5, 0], ["As", "1d", 0.5, 0.5, 0.5]], "relaxed_in": "r²SCAN", "starting_structure": "a guess, made by putting other elements into a known structure and scaling its cell"}, "ground_state": {"method": "r²SCAN", "program": "dft", "energy_above_hull_meV_per_atom": 153, "magnetic_order": "none"}, "notes_on_the_results": {"notes": ["The free electrons' plasma energy is 3.03 eV (3.1 across c and 2.9 along c). The mean ε₁ first rises through zero at 0.43 eV, but with an ε₂ of 46 that is too damped to count as a plasmon. The lowest zero that is sharp, or has little loss, is the plasmon at 20.49 eV.", "Up to 8 eV, the mean ε₂ of the transitions between bands has local peaks of 50 at 1.6 eV and 9.3 at 6.1 eV. It is already over 1 at 0.3 eV, the lowest energy that is looked at, so no onset is given. A clear window, in which it stays under 1 just above the plasmon, is looked for only where the plasmon lies under 5 eV.", "At 633 nm, depending on the polarisation, it reflects 61% across c and 58% along c, a contrast of 3 points.", "The absorption of a small sphere of it in water has no strong, clear peak between 0.5 and 5 eV, but rises to 60 μm² per μm³ by 5 eV. The sphere's plasmon needs ε₁ near −3.5 and a small ε₂.", "From 2.39 eV to 2.62 eV, ε₁ is negative for one polarisation and positive for another, and that is the widest of several such stretches. But to count as hyperbolic it has to be larger in size than ε₂ in both, and no such range is 0.05 eV wide. Within that stretch it comes nearest at 2.54 eV, where ε is −2.8 + 28i across c and 3.4 + 33i along c."]}, "run_times": {"this_property": ["r²SCAN single point with independent-particle optics (8 atoms, 486 k-points, 139 bands, k·p interpolation between the k-points): 93 s on 4 vCPUs (AMD EPYC)."]}}